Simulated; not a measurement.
{"formula": "Rb3Y2SbTe6", "space_group": "C2/m", "property": "Mössbauer parameters", "of": {"nucleus": "121Sb"}, "method": {"name": "r²SCAN+rVV10", "program": "dft", "known_error": "In our tests its isomer shifts missed 16 measured ones by 0.5 mm/s on average, and its quadrupole couplings missed 83 measured ones of various elements, three of them Sb's, by 10% in the median."}, "notes": ["The parameters are for atoms at rest. Velocities are for the γ ray of 37.13 keV. The coupling is eQVzz, for the ground level's tabulated quadrupole moment Q of −543 mb (Stone, IAEA, INDC(NDS)-0833, 2021).", "The isomer shift is against InSb, from the density at the nucleus by a straight line that is fitted to the measured shifts of 16 sites. In our tests that line put InSb itself at +0.47 mm/s, and not at zero. How well it ranks similar crystals hasn't been tested.", "Spin–orbit coupling is left out, which can move the gradients at and beside Sb and Te. In our tests it moved some heavy elements' by next to nothing, and Bi's in Bi₂Se₃ by over half.", "The remaining notes are on the crystal's structure and ground state.", "The gap in r²SCAN+rVV10 is typically 20 to 30% too narrow, by our tests.", "With spin–orbit coupling a gap in r²SCAN+rVV10 is usually too narrow, so it needn't be nearer the real one than the gap without."], "structure": {"cell": {"a": 7.797, "b": 13.504, "c": 8.804, "beta": 107.17}, "sites": [["Rb", "2a", 0, 0, 0], ["Rb", "4g", 0, 0.3331, 0], ["Y", "4h", 0, 0.1666, 0.5], ["Sb", "2d", 0, 0.5, 0.5], ["Te", "4i", 0.235, 0, 0.7005], ["Te", "8j", 0.2327, 0.3341, 0.7003]], "relaxed_in": "r²SCAN+rVV10", "starting_structure": "a calculated one from the Alexandria database"}, "values": {"sites": {"Sb": {"isomer_shift_mm_per_s": -7.15, "quadrupole_coupling_mm_per_s": 1.37, "Vzz_1e21_V_per_m2": -3.13, "asymmetry": 0.01, "Vzz_axis": "at 57° to its shortest bond (to Te)"}}}, "ground_state": {"method": "r²SCAN+rVV10", "program": "dft", "energy_above_hull_meV_per_atom": 2, "magnetic_order": "none"}, "notes_on_the_results": {"notes": ["By Löwdin's projections, Sb's valence shell holds 1.95 s and 2.55 p electrons, of which the p orbital along the axis of Vzz holds 0.88 electrons, and the two across it 0.84 each on average. These counts move charge from anions to cations, so they compare only between sites with like neighbours, and to about 0.03 electron. In our tests an imbalance of under 0.2 electron followed the gradient poorly. In a few test crystals an s electron was worth about −19 mm/s of shift, and a p electron +1."]}, "run_times": {"this_property": ["r²SCAN+rVV10 single point with electric field gradients (12 atoms, 100 k-points): 9 s on 16 vCPUs (AMD EPYC).", "r²SCAN+rVV10 single point (12 atoms, 100 k-points): 18 s on 16 vCPUs (Intel Xeon).", "Together these used 7.2 vCPU-minutes."]}}